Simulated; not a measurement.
{"formula": "CeRu4As12", "space_group": "Im-3", "property": "vacancy", "of": {"defect": "Ce vacancy", "charge": 0}, "method": {"name": "r²SCAN supercell, relaxed in a fixed cell", "program": "dft", "known_error": "In 25 pure metals the vacancy's energy was 0.3 eV from the measured one on average and up to 1.1 eV off; no alloy or metallic compound was checked, and of magnetic compounds only two oxides, whose O vacancies were 0.3 and 0.9 eV too high."}, "notes": ["It is in an antiferromagnetic supercell of 68 atoms that repeats every 12.1 Å.", "Without a U, a semilocal functional misjudges the 4f shell of Ce. So a vacancy that changes the number of 4f electrons may be 1 eV or more off, and in an oxide one that adds to them is probably too cheap.", "In the compound the chemical potential of Ce is at most its element's, and wherever it is lower, the vacancy costs less by as much.", "The remaining notes are on the crystal's structure and ground state.", "r²SCAN leaves the 4f electron of trivalent Ce at the Fermi level, which can make an insulator a metal. A partly filled 4f shell has several states in r²SCAN, and a calculation can end in one that is up to 0.1 eV per atom above the lowest.", "r²SCAN can give a metal moments that are too large, or that the real one lacks, and can choose the wrong order."], "caution": "The crystal's structure or ground state is in some doubt; see the notes after the results.", "values": {"formation_energy_with_its_atom_put_in_its_element_eV": 5.51, "the_same_with_no_atom_moved_eV": 5.76, "element_as": "fcc Ce (space group Fm-3m)", "change_of_net_moment_muB": 0.7}, "structure": {"cell": {"a": 8.529}, "sites": [["Ce", "2a", 0, 0, 0], ["Ru", "8c", 0.25, 0.25, 0.25], ["As", "24g", 0, 0.1493, 0.3489]], "relaxed_in": "r²SCAN", "starting_structure": "a calculated one from the Materials Project"}, "ground_state": {"method": "r²SCAN", "program": "dft", "energy_above_hull_meV_per_atom": 0, "magnetic_order": "antiferromagnetic"}, "notes_on_the_results": {"notes": ["Relaxing moves the nearest atoms: 12 As by 0.05 Å inwards; 8 Ru by 0.04 Å outwards.", "A learned potential (PET-OMat) gave DFT its first guess, and found no other low minimum by pushing the atoms around this vacancy.", "The remaining notes are on the crystal's structure and ground state.", "The ground state's bands, in r²SCAN, touch or overlap only slightly, and that functional can close a real gap."]}, "run_times": {"this_property": ["The learned potential PET-OMat, relaxations of a supercell with a vacancy (67 atoms, 1 defect position): 52 s on 16 vCPUs (AMD EPYC).", "r²SCAN relaxation in a fixed cell, 2 runs (16 k-points, spin-polarised, 4 steps): 35 s (67 atoms) and 39 s (68 atoms) on 16 vCPUs (AMD EPYC).", "r²SCAN single point, 4 runs (spin-polarised): from 11 s (34 atoms, 32 k-points) to 90 s (67 atoms, 5×5×5 k-mesh) on 16 vCPUs, summing to 2.7 min.", "Together these used 77 vCPU-minutes.", "Its runs, timed or not, include those on the perfect crystal, but not any shared ones behind its element's energy."]}}